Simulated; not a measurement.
{"formula": "Sr3Ga4Ge2", "space_group": "C2/m", "property": "electric field gradients and quadrupole couplings", "method": {"name": "r²SCAN", "program": "dft", "known_error": "In our tests on 74 crystals, 83 quadrupole couplings of various elements lay typically 10% from the measured ones, and within 25% four times in five, though small ones can be far off."}, "notes": ["The gradients are for atoms at rest. Vzz is the tensor's principal value of largest size. A coupling is the size of eQVzz/h, for the isotope's tabulated quadrupole moment Q (Stone, IAEA, INDC(NDS)-0833, 2021). A site's number counts its element's sites in the structure's order."], "caution": "Some of these results are doubtful; see the notes after them.", "values": {"sites": {"Sr1": {"Vzz_1e21_V_per_m2": -2.71, "asymmetry": 0.21, "isotope": "87Sr", "quadrupole_coupling_size_MHz": 20.0, "highest_NQR_line_MHz": 3.32}, "Sr2": {"Vzz_1e21_V_per_m2": 1.73, "asymmetry": 0.87, "isotope": "87Sr", "quadrupole_coupling_size_MHz": 12.7, "highest_NQR_line_MHz": 1.99}, "Ga1": {"Vzz_1e21_V_per_m2": -2.28, "asymmetry": 0.19, "Vzz_axis": "at 13° to its shortest bond (to Ga)", "isotope": "69Ga", "quadrupole_coupling_size_MHz": 9.41, "highest_NQR_line_MHz": 4.73}, "Ga2": {"Vzz_1e21_V_per_m2": -4.59, "asymmetry": 0.18, "Vzz_axis": "along b", "isotope": "69Ga", "quadrupole_coupling_size_MHz": 19.0, "highest_NQR_line_MHz": 9.55}, "Ge": {"Vzz_1e21_V_per_m2": -4.64, "asymmetry": 0.35, "isotope": "73Ge", "quadrupole_coupling_size_MHz": 22.0, "highest_NQR_line_MHz": 3.63}}}, "structure": {"cell": {"a": 12.048, "b": 4.283, "c": 8.779, "beta": 95.4}, "sites": [["Sr", "2a", 0, 0, 0], ["Sr", "4i", 0.3313, 0, 0.3343], ["Ga", "4i", 0.0461, 0, 0.3818], ["Ga", "4i", 0.2682, 0, 0.9414], ["Ge", "4i", 0.3842, 0, 0.7202]], "relaxed_in": "r²SCAN", "starting_structure": "a calculated one from the Alexandria database"}, "ground_state": {"method": "r²SCAN", "program": "dft", "energy_above_hull_meV_per_atom": 1, "magnetic_order": "none"}, "notes_on_the_results": {"notes": ["By Löwdin's projections, Ga1's p orbital along the axis of Vzz holds 0.75 electrons, and the two across it 0.76 each on average; Ga2's p orbital along the axis of Vzz holds 0.79 electrons, and the two across it 0.77 each on average. These counts move charge from anions to cations, so they compare only between sites with like neighbours, and to about 0.03 electron. In our tests an imbalance of under 0.2 electron followed the gradient poorly.", "At Sr1, Sr2 and Ge, a coarser mesh of k-points may change the gradient by up to a quarter, or by 0.04 × 10²¹ V/m² where it is small.", "Where the asymmetry is near 1, Vzz's sign and axis say little."]}, "run_times": {"this_property": ["r²SCAN single point with electric field gradients, 2 runs (9 atoms): 14 s (810 k-points) and 32 s (1,920 k-points) on 16 vCPUs (AMD EPYC).", "r²SCAN single point (9 atoms, 384 k-points): 15 s on 16 vCPUs (AMD EPYC).", "Together these used 16 vCPU-minutes."]}}